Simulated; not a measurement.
{"formula": "NaLi2AsSe4", "space_group": "I-42m", "property": "spin–orbit splittings at the band edges", "method": {"name": "r²SCAN with spin–orbit coupling", "program": "dft", "known_error": "In our tests on 11 semiconductors with no atom heavier than tellurium, r²SCAN's split-off energies were typically 5% under the measured ones (in Carrier and Wei, arXiv:cond-mat/0403409), while its gaps are usually too narrow, and its spin splittings have had only one test against measurement (Sakano et al., arXiv:1205.3005)."}, "notes": ["The bands, and so the gap, were made self-consistent with spin–orbit coupling, with no atom moved.", "Coordinates of k are in the reciprocal axes of the conventional cell.", "The remaining notes are on the crystal's structure and ground state.", "The gap in r²SCAN+rVV10 is typically 20 to 30% too narrow, by our tests."], "structure": {"cell": {"a": 6.686, "c": 8.504}, "sites": [["Na", "2a", 0, 0, 0], ["Li", "4d", 0, 0.5, 0.25], ["As", "2b", 0, 0, 0.5], ["Se", "8i", 0.2039, 0.2039, 0.3472]], "relaxed_in": "r²SCAN+rVV10", "starting_structure": "a calculated one from the Alexandria database"}, "values": {"r²SCAN_gap_without_the_coupling_eV": 1.16, "r²SCAN_gap_with_the_coupling_eV": 1.13, "valence_top_at": "near k = (0.04, 0, 1)", "conduction_bottom_at": "zone-boundary point k = (0, 0, 1)", "valence_split_off_energy_eV": 0.21, "valence_spin_splitting_meV": 21, "valence_spin_splitting_coefficient_α_eV_Å": 0.26, "conduction_spin_splitting_meV": 0, "conduction_spin_splitting_coefficient_α_eV_Å": "under 0.05"}, "ground_state": {"method": "r²SCAN+rVV10", "program": "dft", "energy_above_hull_meV_per_atom": 9, "magnetic_order": "none"}, "notes_on_the_results": {"notes": ["Without the coupling, the valence edge at the zone-boundary point k = (0, 0, 1) has three levels within 154 meV. With it, the second pair of levels there lies 137 meV lower than the first, and the third 305 meV lower. That fits one threefold level which the crystal field has split, with a split-off energy of 207 meV, though the levels' orbitals weren't examined.", "Without the coupling, the conduction edge isn't a threefold level that lies clear of the other bands, so it gets no split-off energy.", "Spins at the valence edge: the band's two branches lie 21 meV apart. The edge lies 0.039 Å⁻¹ from the zone-boundary point k = (0, 0, 1), where time reversal makes them meet, and 4.7 meV higher than the band there. Near that point they part by 2αk, with a linear coefficient α of 0.26 eV Å across [0 0 1] and next to nothing along it. The spins turn the opposite way to k as k goes round the point, in Dresselhaus's pattern. Their component along any one axis makes up at most 50% of their squared length, with each direction of k weighted by its splitting squared. Rashba's pattern makes up 0% of the spins' squared length, with the same weights.", "Spins at the conduction edge: the band's two branches lie within 1 meV of each other. Near the zone-boundary point k = (0, 0, 1) they have no splitting that is linear in k, or one with a coefficient under 0.05 eV Å. The fit gives about 0.021, which is too small to be resolved here."]}, "run_times": {"this_property": ["r²SCAN single point, 2 runs (8 atoms): 6 s (75 k-points) and 10 s (192 k-points) on 4 vCPUs (Intel Xeon).", "r²SCAN single point with band energies, 2 runs (8 atoms, 75 k-points): 9 s (bands at 10 k-points) and 12 s (bands at 59 k-points) on 4 vCPUs (Intel Xeon).", "r²SCAN+SOC single point with band energies (8 atoms, 75 k-points, with a search for the band edges over many further k-points): 33 s on 16 vCPUs (Intel Xeon).", "Together these used 11 vCPU-minutes."]}}